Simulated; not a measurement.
{"formula": "Lu2PdO4", "space_group": "Cmce", "property": "effective masses", "method": {"name": "r²SCAN without spin–orbit coupling or phonons, as the bare bands' conductivity masses, averaged over each edge's carriers at 300 K", "program": "The DFT code and BoltzTraP2 26.3.1"}, "notes": ["A carrier's mass is the harmonic mean over directions.", "The distance to the next band is the least at one k-point, among the states within 0.1 eV of the edge.", "r²SCAN puts lutetium's filled 4f level too high, so it may form the valence top here or mix into it, where a real crystal's doesn't.", "Values are capped at 50 mₑ. A heavier mass is only rough, and the interpolation's noise can make it far too light.", "Coordinates of k are in the reciprocal axes of the conventional cell."], "caution": "Some of these results are doubtful; see the notes after them.", "values": {"electron_mass_mₑ": 2.2, "electron_masses_by_direction_mₑ": {"along c": 1.4, "along b": 1.4, "along a": "over 50"}, "electron_density_of_states_mass_mₑ": 4.6, "effective_density_of_conduction_states_at_300_K_per_cm3": 2.5e+20, "conduction_bottom_at": "zone-boundary point k = (1, 0, 0)", "distance_to_the_next_conduction_band_eV": 3.0, "hole_mass_mₑ": 2.5, "hole_masses_by_direction_mₑ": {"along c": 1.6, "along b": 1.7, "along a": 35}, "hole_density_of_states_mass_mₑ": 14, "effective_density_of_valence_states_at_300_K_per_cm3": 1.3e+21, "valence_top_at": "zone-boundary point k = (0.5, 0.5, 0.5)", "distance_to_the_next_valence_band_eV": 0.0}, "structure": {"cell": {"a": 11.615, "b": 5.503, "c": 5.499}, "sites": [["Lu", "8d", 0.3397, 0, 0], ["Pd", "4a", 0, 0, 0], ["O", "8e", 0.25, 0.2399, 0.25], ["O", "8f", 0, 0.1724, 0.6724]], "relaxed_in": "r²SCAN", "starting_structure": "a calculated one from the Materials Project"}, "ground_state": {"method": "r²SCAN", "program": "dft", "energy_above_hull_meV_per_atom": 35, "magnetic_order": "none"}, "notes_on_the_results": {"notes": ["Electrons, whose edge lies at the zone-boundary point k = (1, 0, 0): 1.45 mₑ along c, 1.45 along b and 350 along a, with a harmonic mean of 2.17. Their density-of-states mass, with all bands and valleys, is 4.65 mₑ. At the edge's own wavevector, the next band lies 3.39 eV higher. Among the states within 0.1 eV of the edge, that vertical distance falls to about 3.00 eV.", "Two bands meet at the valence top, to within 5 meV.", "With spin–orbit coupling the valence top is at Γ, so the holes' masses may differ from these.", "The gap of these bands, 0.75 eV, is well under HSE06's with spin–orbit coupling, 2.05, so their edges may be other states than the real ones, or have other shapes.", "The remaining notes are on the crystal's structure and ground state.", "In our tests on compounds of Rh, Ir, Pd, Pt or Au with oxygen or a halogen, so narrow a gap in r²SCAN was typically 45 to 65% narrower than HSE06's, which may itself be too wide."], "on_the_method": {"known_error": "These bands' gap is far from HSE06's, which our tests don't cover, and a light band's mass can then be off by a factor of two or more."}}, "run_times": {"this_property": ["r²SCAN single point with band energies, 2 runs (14 atoms, 128 k-points): 21 s (bands at 1 k-point) and 25 s (bands at 62 k-points) on 4 vCPUs (Intel Xeon).", "r²SCAN single point with band energies, 5 runs (14 atoms, 128 k-points): from 8 s (bands at 255 k-points) to 26 s (bands at 320 k-points) on 16 vCPUs, summing to 70 s.", "BoltzTraP2, band interpolation and Boltzmann transport (14 atoms, 5 bands, 816 irreducible k-points): 30 s on 4 vCPUs (AMD EPYC).", "Together these used 24 vCPU-minutes."]}}